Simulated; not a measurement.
{"formula": "C6H2PO2F5", "space_group": "P2_1", "property": "point defect", "of": {"defect": "C vacancy", "site": ["C", "2a", 0.1014, 0.6468, 0.2688]}, "method": {"name": "r²SCAN+rVV10 supercell at one k-point, searched from several starting structures in PBEsol, corrected for its size, and set against HSE06's band edges", "program": "VASP 6.6.1, with our DFT code for the band edges and the permittivity, and pydefect 0.10.1 for the correction"}, "notes": ["Only the nearest neighbours are listed, so longer bonds may be left out.", "The remaining notes are on the crystal's structure and ground state.", "In a crystal of molecules, the gap in r²SCAN+rVV10 was typically 35 to 45% narrower than by G₀W₀ in our tests."], "caution": "Some of these results are doubtful; see the notes after them.", "values": {"stable_charges": null, "transition_levels": null, "formation_energy_with_fermi_level_at_valence_band_top_eV": null, "formation_energy_with_fermi_level_in_mid_gap_eV": null}, "structure": {"cell": {"a": 5.934, "b": 5.814, "c": 10.704, "beta": 93.9}, "sites": [["C", "2a", 0.0971, 0, 0.3838], ["C", "2a", 0.1105, 0.1921, 0.7899], ["C", "2a", 0.1014, 0.6468, 0.2688], ["C", "2a", 0.116, 0.5479, 0.671], ["C", "2a", 0.216, 0.3946, 0.7565], ["C", "2a", 0.2062, 0.7979, 0.3543], ["H", "2a", 0.1, 0.2289, 0.0557], ["H", "2a", 0.472, 0.0007, 0.8872], ["P", "2a", 0.2457, 0.0184, 0.9137], ["O", "2a", 0.1363, 0.7888, 0.9229], ["O", "2a", 0.2561, 0.1721, 0.0327], ["F", "2a", 0.1966, 0.1471, 0.4644], ["F", "2a", 0.2199, 0.7426, 0.643], ["F", "2a", 0.214, 0.455, 0.244], ["F", "2a", 0.42, 0.4458, 0.8088], ["F", "2a", 0.4102, 0.7513, 0.4072]], "relaxed_in": "r²SCAN+rVV10", "starting_structure": "a calculated one from the Materials Cloud three-dimensional crystals database, as copied in the data set Massive Atomic Diversity"}, "ground_state": {"method": "r²SCAN+rVV10", "program": "our DFT code", "energy_above_hull_meV_per_atom": 462, "magnetic_order": "none"}, "notes_on_the_results": {"notes": ["Charges from +2 to −2 were calculated, in a supercell of 128 atoms whose images lie 11.9 Å apart. There, at one mean-value k-point, away from Γ, VASP relaxed 18 defect structures with PBEsol, and then, with r²SCAN+rVV10, the best at each charge that the defect held. A relaxation stops, often at its first step in the second functional, once it is predicted to gain under 4 meV more in the first or 8 meV in the second, and that gain is counted. One that runs out of steps may have up to 50 meV left. The size correction (after Kumagai and Oba) uses a static permittivity of 2.8 to 3.5 by axis. Of two sites it is on the one that is lowest at a charge of 0, by 2.91 eV in PBEsol. Its other charges were started only there, and on another site its levels may differ. Of the six sites that C has, only three were calculated.", "The band edges are HSE06's, by our DFT code, 5.0 eV apart. Aligned by the mean electrostatic potential, HSE06's valence-band top lies 0.55 eV below r²SCAN+rVV10's, and its conduction-band bottom 0.34 eV above r²SCAN+rVV10's, whose gap is 4.15 eV with the supercell's settings. Unless it is said below, a deep level stays put while those edges move, so its depth changes by that edge's shift.", "The defect's levels aren't settled, since at a charge of +2 the whole cell rearranged. Started from the same rearrangement, the perfect supercell gains nothing that matters in PBEsol, so the rearrangement is the defect's own, and reaches too far for this cell.", "The study goes on without counting those runs of the defect, so none of the numbers below is settled. That leaves no calculated state at a charge of +2, though one there may be stable. It may lie far lower, so any formation energy below may be far too high, and any charge beyond those that were calculated is a guess. As the Fermi level rises through the gap, the defect's charge goes from 0 to −2. (0/−2) lies 4.20 eV above the valence-band top and 0.84 eV below the conduction-band bottom. It takes more than one electron at once, but there the charge −1 lies 0.04 eV higher, so near that a negative U isn't shown.", "At a charge of 0, one F atom nearby moves 2.2 Å, into the empty site, and then has 1 C at 1.38 Å, while 2 other F atoms move 1.3 Å, and 3 atoms have between them formed 1 C–F bond of 1.37 Å and 1 C–C bond of 1.51 Å. At a charge of −2, one H atom nearby moves 1.5 Å, and then has 1 F at 0.97 Å, and 4 atoms have between them formed 1 F–H bond of 0.97 Å and 1 C–C bond of 1.43 Å.", "Formation energy, not settled: 0.64 eV with the Fermi level in mid-gap (0.64 eV at the valence-band top and −1.04 eV at the conduction-band bottom), under the conditions of growth that favour the defect most, with a chemical potential, counted from the element at 0 K, of 0.00 eV for C, in equilibrium with elemental C. Where the energy is below zero, the defect would form until it had moved the Fermi level. These energies put the crystal 462 meV per atom above its competing phases of other formulas, so it is taken as level with them, which narrows the chemical potentials' range or fixes them.", "At a charge of −2 the defect can capture a hole from the valence-band top, which frees 4.16 eV. Its luminescence isn't settled, since its levels aren't, so these numbers are only for information. The atoms then rearrange, by 17.0 amu^½ Å in mass-weighted distance, and give 1.03 eV to phonons, so the emission peaks at 3.13 eV. An atom moves by 1.5 Å or more, so that distance is too long if a like site lies nearer. By the forces that set off that motion, the phonons' mean energy is 105 meV, and so the Huang–Rhys factor is 9.8. That makes the band 0.77 eV wide at half its height in the cold, and 0.79 eV at 300 K. The two states' parabolas cross 2.4 eV up, which is the classical barrier to capture without light. Any error in HSE06's gap passes into these energies. This capture is at the level (−1/−2), 4.16 eV above the valence-band top and 0.88 eV below the conduction-band bottom. That isn't among the levels above, since the state at a charge of −1 misses being stable by 0.04 eV where it comes nearest. In that state, with one unpaired electron and 68% of the atoms' spin on two C, one F atom nearby moves 2.1 Å, and then has 1 C at 1.43 Å, while 2 other F atoms move 1.1 to 1.5 Å, and 3 atoms have between them formed 1 C–F bond of 1.42 Å and 1 C–C bond of 1.48 Å.", "At a charge of +2 and 0 at least one starting structure didn't settle, or rearranged the whole cell, and is left out. It didn't settle on every site, so a lower one may have been missed.", "These further numbers aren't settled. A state at a charge of +2 isn't counted, since the whole cell rearranged. If it is counted, then by r²SCAN+rVV10's own states, at +2, 0, −1 and −2, the uncounted state at a charge of +2 misses being stable by 2.13 eV. A carrier in a wide orbital is counted from its band edge there, and moves with it from r²SCAN to HSE06. The energy of so spread a hole depends on the cell. At its one k-point, the perfect crystal's highest filled level lies 0.10 eV below the valence-band top."], "on_the_method": {"known_error": "This sort of defect wasn't checked systematically, but donors' levels deeper than 0.1 eV were 0.4 eV from measured ones on average, and anion vacancies' 0.6 eV; formation energies were 0.5 eV off for Schottky and Frenkel pairs, nearly all in halides, and a like calculation of neutral oxygen vacancies was 0.8 eV off."}}, "run_times": {"this_property": ["Our DFT code, r²SCAN single point (32 atoms, 36 k-points): 25 s on 4 vCPUs (AMD EPYC).", "Our DFT code, r²SCAN single point (32 atoms, 120 k-points): 19 s on 16 vCPUs (AMD EPYC).", "Our DFT code, r²SCAN single point with band energies, 3 runs (32 atoms): from 14 s (36 k-points, bands at 28 k-points) to 31 s (36 k-points, bands at 85 k-points) on 16 vCPUs, summing to 60 s.", "Our DFT code, HSE06 single point with band energies (32 atoms, 18 k-points, bands at 3 k-points): 2.2 min on 16 vCPUs (Intel Xeon).", "Our DFT code, r²SCAN DFPT Γ-point phonons, permittivity and Born charges with their ground state (32 atoms, 36 k-points, further k-points of its own for the field's response): 2.4 min on 16 vCPUs (Intel Xeon).", "pydefect, finite-size charge corrections, 17 runs: 2 s each on 4 vCPUs, summing to 34 s.", "Its runs, timed or not, include those on the perfect crystal, and any on an element, but not those behind its hull of competing phases."]}}